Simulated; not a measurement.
{"formula": "Na4U3TiN8", "space_group": "C2", "property": "effective masses", "method": {"name": "r²SCAN without spin–orbit coupling or phonons, as the bare bands' conductivity masses, averaged over each edge's carriers at 300 K", "program": "The DFT code and BoltzTraP2 26.3.1"}, "notes": ["A carrier's mass is the harmonic mean over directions.", "The distance to the next band is the least at one k-point, among the states within 0.1 eV of the edge.", "The moments are held in their order, which a real crystal may have lost at 300 K. Another order, even of nearly the same energy, can halve or double a heavy mass.", "Values are capped at 50 mₑ. A heavier mass is only rough, and the interpolation's noise can make it far too light.", "The calculated cell is nearly 8 copies of a smaller one. That folds the bands, so the next band can be the same one, brought from another wavevector.", "In reality an actinide's 5f bands are much changed by spin–orbit coupling and by correlation, which are left out, so the figures for any edge that is made of them are only a rough guide.", "The remaining notes are on the crystal's structure and ground state.", "A partly filled 5f shell has several states in r²SCAN, and a calculation can end in one that is up to 0.1 eV per atom above the lowest, with another gap and another ranking of the magnetic orders. An order of the 5f electrons can distort a crystal far more here than it really does: in our tests it strained a cubic one by 3.5%. In our tests against measurement, r²SCAN bound U₂N₃ too strongly, by 0.12 to 0.15 eV per atom, though it had UN's formation energy right.", "The ground state's moments on uranium are the spins alone, without the orbital moments that spin–orbit coupling brings. The real moments on uranium, and their order, may be quite different, or they may vanish.", "r²SCAN puts the filled 5f levels of uranium too high and the empty ones too low, so the real gap may be much wider than r²SCAN's.", "The ground state's two gaps alone don't show whether spin–orbit coupling has inverted the bands.", "With spin–orbit coupling a gap in r²SCAN is usually too narrow, unless the bands are inverted, so it needn't be nearer the real one than the gap without.", "r²SCAN can choose the wrong magnetic order, or give one to a crystal that really has none."], "caution": "Some of these results are doubtful; see the notes after them.", "structure": {"cell": {"a": 11.772, "b": 6.797, "c": 6.86, "beta": 125.05}, "sites": [["Na", "2a", 0, 0, 0], ["Na", "2a", 0, 0.498, 0], ["Na", "4c", 0.247, 0.2543, 0.9964], ["U", "2b", 0, 0.0052, 0.5], ["U", "4c", 0.2481, 0.2522, 0.4969], ["Ti", "2b", 0, 0.5231, 0.5], ["N", "4c", 0.0159, 0.7439, 0.318], ["N", "4c", 0.0203, 0.24, 0.3097], ["N", "4c", 0.2211, 0.5034, 0.6805], ["N", "4c", 0.2266, 0.0044, 0.6907]], "relaxed_in": "r²SCAN", "starting_structure": "a calculated one from the Alexandria database"}, "values": {"electron_mass_mₑ": 12, "electron_masses_by_direction_mₑ": {"along b": 5.9, "along a": 14, "normal to the ab plane": "over 50"}, "electron_density_of_states_mass_mₑ": 12, "effective_density_of_conduction_states_at_300_K_per_cm3": 9.9e+20, "distance_to_the_next_conduction_band_of_its_spin_eV": 0.01, "hole_mass_mₑ": 41, "hole_masses_by_direction_mₑ": {"at 17° from a": 27, "at 17° from the normal to the ab plane": 46, "along b": "over 50"}, "hole_density_of_states_mass_mₑ": 24, "effective_density_of_valence_states_at_300_K_per_cm3": 2.9e+21, "distance_to_the_next_valence_band_of_its_spin_eV": 0.0}, "ground_state": {"method": "r²SCAN", "program": "dft", "energy_above_hull_meV_per_atom": 32, "magnetic_order": "antiferromagnetic", "kind_of_order_is_decided_in_this_method": false}, "notes_on_the_results": {"notes": ["Electrons: 5.90 mₑ along b, 13.6 along a and 110 normal to the ab plane, with a harmonic mean of 11.9. Their density-of-states mass, with all bands and valleys, is 11.6 mₑ. At the edge's own wavevector, the next band of its spin lies 0.08 eV higher. Among the states within 0.1 eV of the edge, that vertical distance falls to about 0.01 eV.", "Holes: 27.3 mₑ at 17° from a, 45.5 at 17° from the normal to the ab plane and 71 along b, with a harmonic mean of 41.3. Their density-of-states mass, with all bands and valleys, is 23.7 mₑ. At the edge's own wavevector, the next band of its spin lies 0.05 eV lower. Among the states within 0.1 eV of the edge, that vertical distance falls to zero.", "The gap of these bands, 0.53 eV, is well under HSE06's, 2.39, so their edges may be other states than the real ones, or have other shapes.", "The remaining notes are on the crystal's structure and ground state.", "The crystal's relaxation began in space group R-3m with 16 atoms in the primitive cell, and didn't keep that symmetry.", "Against the structure on which the magnetic orders were first compared, the lowest one's relaxation shifts atoms by up to 0.15 Å."], "on_the_method": {"known_error": "We have no test on magnets or on bands as narrow as its electrons' and holes', whose masses depend strongly on the functional, and whose real carriers often hop as small polarons."}}, "run_times": {"this_property": ["r²SCAN single point with band energies, 5 runs (32 atoms, 512 k-points, spin-polarised): from 3.4 min (bands at 1 k-point) to 16 min (bands at 320 k-points) on 16 vCPUs, summing to 36 min.", "BoltzTraP2, band interpolation and Boltzmann transport (32 atoms, 20 bands, 189 irreducible k-points): 6 s on 4 vCPUs (AMD EPYC).", "Together these used 9.5 vCPU-hours."]}}